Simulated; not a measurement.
{"formula": "Lu2Au", "space_group": "Pnma", "property": "relaxed structure and formation energy", "method": {"name": "r²SCAN", "program": "our DFT code", "known_error": "On alloys and other crystals with few anions or none in our tests, it missed measured formation enthalpies by 0.05 eV per atom and volumes by 1.5% on average. Its competing phases and elements may have used any of our builds. Put on one zero, their energies agreed within 0.13 meV per atom in nine of ten, but about one magnetic run in fifty ended in another state."}, "notes": ["A learned potential took the relaxation's first steps, and DFT finished it. No distortion of lower symmetry was looked for, except any that an order of spins or orbitals brings, so the crystal may be unstable against one.", "The values with spin–orbit coupling rest on a further run, with no atom moved. All the others leave it out. In our tests on six compounds, our DFT code and VASP differed by 0.01 eV per atom on average in the coupling's effect on the formation energy.", "The hull is built from a list of measured and predicted phases of these elements, in the same method. Most of those were relaxed by a learned potential and then loosely by DFT, which in a few left the potential's cell as it was.", "In our tests the cohesive energies of 22 transition metals missed by 0.4 eV per atom on average, and a compound carries its elements' errors in proportion.", "The states at the Fermi level are averaged over about 0.1 eV.", "A label such as Lu1 counts that element's sites, in the structure's order.", "The formation energy is relative to hcp Lu (ferromagnetic in r²SCAN, unlike the real metal; the moments lower that metal by about 25 meV per Lu atom) and fcc Au.", "Our list of phases has no other structure of this formula, so none was compared."], "structure": {"cell": {"a": 6.925, "b": 4.835, "c": 8.674}, "sites": [["Lu", "4c", 0.0153, 0.25, 0.1779], ["Lu", "4c", 0.1483, 0.25, 0.5784], ["Au", "4c", 0.2429, 0.25, 0.9007]], "relaxed_in": "r²SCAN", "before_relaxation": {"source": "a calculated one from the Materials Project", "space_group": "Pnma", "cell": {"a": 6.926, "b": 4.81, "c": 8.668}, "sites": [["Lu", "4c", 0.0152, 0.25, 0.1769], ["Lu", "4c", 0.1473, 0.25, 0.5794], ["Au", "4c", 0.2428, 0.25, 0.9016]]}}, "values": {"formation_energy_eV_per_atom": -0.712, "energy_above_hull_meV_per_atom": 0, "cohesive_energy_eV_per_atom": 4.74, "band_gap_eV": 0.0, "states_at_fermi_level_per_eV_per_atom": 0.53, "unenhanced_sommerfeld_coefficient_mJ_per_K2_per_mol_of_atoms": 1.25, "density_g_per_cm3": 12.51, "volume_Å3_per_atom": 24.2, "magnetic_order": "none", "formation_energy_with_spin_orbit_eV_per_atom": -0.752, "band_gap_with_spin_orbit_eV": 0.0, "states_at_fermi_level_with_spin_orbit_per_eV_per_atom": 0.47, "dimensions_of_bonding": 3, "is_polar": false, "nearest_neighbours_Å": {"Lu–Au": 2.81}, "neighbours": {"Lu1": "5 Au (1 at 2.87, 2 at 3.08 and 2 at 3.52 Å) and 8 Lu at 3.38 to 3.68 Å", "Lu2": "4 Au (1 at 2.81, 1 at 2.87 and 2 at 2.96 Å) and 8 Lu at 3.38 to 3.59 Å", "Au": "9 Lu (7 at 2.81 to 3.08 and 2 at 3.52 Å)"}, "lowest_mixture_of_other_formulas": [{"formula": "Lu3Au2", "space_group": "P4/mbm", "share_of_atoms": 0.833, "formation_energy_eV_per_atom": -0.751, "structure_is_by_analogy": true}, {"formula": "Lu", "share_of_atoms": 0.167}], "energy_above_that_mixture_meV_per_atom": -86}, "notes_on_the_results": {"notes": ["The relaxed crystal is itself among the listed phases, one from the Materials Project, and the Materials Project or the COD lists a sample in its space group.", "No lower state came from starting with parallel spins."]}, "run_times": {"relaxation_and_ground_state": ["Our DFT code, r²SCAN single point, 5 runs (12 atoms): from 19 s (120 k-points, light settings) to 45 s (280 k-points) on 4 vCPUs (AMD EPYC), summing to 2.7 min.", "Our DFT code, r²SCAN relaxation (12 atoms, 144 k-points, 5 steps): 24 s on 16 vCPUs (AMD EPYC).", "Our DFT code, r²SCAN single point with band energies (12 atoms, 144 k-points, bands at 162 k-points): 24 s on 16 vCPUs (AMD EPYC).", "Our DFT code, r²SCAN single point with density of states (12 atoms, 90 k-points, 720-point k-mesh for the density of states): 21 s on 16 vCPUs (AMD EPYC).", "Our DFT code, r²SCAN+SOC single point with density of states (12 atoms, 90 k-points, 720-point k-mesh for the density of states): 75 s on 16 vCPUs (AMD EPYC).", "Together these used 49 vCPU-minutes."]}}